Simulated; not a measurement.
{"property": "core-level binding energies and their shifts (XPS)", "surface": "Si(100)-(2×1), with one H on each dimer atom", "species": "C2H2 (acetylene), after a reaction on the surface. 2 of its C are each bonded to 1 Si of the surface. It has gone into one of the slab's bonds. Within the slab 1 Si–Si bond opened.", "structure_from": "r²SCAN+rVV10 in our DFT code relaxed it, after a search with a learned potential. That search was for the whole adsorbate and met this product on the way, so other products may lie lower, and the barrier to it wasn't calculated. In that functional it lies at -2.16 eV from the clean slab and the free adsorbate.", "series": ["Core levels of the products of the adsorption of the C2 hydrocarbons on Si(100)-(2×1), with one H on each dimer atom, changing the order of the C–C bond", "Core levels of the products of the adsorption of C2H2 on the metals, nitrides and oxides that meet in selective deposition, changing the surface", "Core levels of the products of the adsorption of C2H2 on Si(100), changing how the surface is ended"], "slab": "The slab was cut from the bulk crystal, with 7 atomic layers and an H-capped back. The lowest 2 layers and their H are held. Here its cell has 56 Si, 26 H and 2 C in all, on 1.18 nm², which makes 0.85 of the added species per nm². This is the flat monohydride, whereas a wafer that was last cleaned in HF is rougher and richer in H.", "definition": "A binding energy is the energy that takes one electron out of that atom's core shell, with the other electrons relaxed and the nuclei held, as in the main line of an X-ray photoelectron spectrum (XPS). It counts from the clean face's vacuum level, with the substrate's own lines held where they are on the clean face, as spectra are aligned in practice. A measured spectrum counts from the sample's Fermi level, and so lies several eV lower, so it's the distances between the lines here, the substrate's included, that compare with one. A shift is this line less the other, so that a positive one is a higher binding energy. Its initial-state part is the change in the depth of the shell's Kohn–Sham level without a hole, and its final-state part is the rest, which is negative where the hole is better screened. Satellites, multiplets and vibrations are left out.", "method": "Plane-wave PAW DFT in VASP 6.6.1, in r²SCAN, HSE06 and PBEsol, all on that one structure, with a cutoff of 450 eV, real-space projectors, Gaussian smearing of 0.05 eV, a shifted 2×2 mesh, and the Coulomb kernel cut off across the vacuum. The PAW files are Si_GW, H and C. Each energy is the difference of two self-consistent total energies, with and without the hole (ΔSCF). The hole is spherical and has no spin, and the rest of the core is frozen. The runs have no spin. The electron leaves the slab. Our own classical correction turns the thin slab, with a hole in every cell, into a thick solid with one hole. It treats the hole as a charge in a layered dielectric (after Komsa and Pasquarello, Phys. Rev. Lett. 110, 095505, 2013), whose permittivity is the slab's own answer to a field in r²SCAN. With a hole the bands' fillings are held, with few or no empty bands, so VASP's warnings of too few bands and of their order are expected. The energy is minimised until a step gains under 3 meV, or for at most 16 steps (twice, if those still gain over 30), in PBEsol from the ground state's orbitals, and then in each other functional from the last one's. That aims at the state which grows out of the ground state, though where the hole pulls an empty level down, electrons can drift into it. HSE06 took one point of that mesh, plus r²SCAN's change from there to the whole mesh. Charges are Bader's, from critic2, and count the hole's own. They're only a rough guide to a shift, since a hole makes its atom's basin swell, and the border between two atoms of one element moves easily. So a species' gain of Bader electrons overstates what the hole draws from the slab, most of all where its atom is bonded to the surface. A bond here is a distance within about 0.4 Å of the sum of two covalent radii.", "scale": "The calculation gives only differences, so each functional is made to match one measured line of each element, which no shift depends on: C 1s at 290.84 eV in CH4 gas (as given by Wang and Chong, 2025); Si 2p3/2 at 107.1 eV in SiH4 gas (our estimate from the 107.3 eV that Ozaki et al., 2016 give for Si 2p, which we take for the doublet's centre).", "known_errors": "Our lab check was on bare and ended faces of Si, Ge, diamond and SiC, small organic molecules on Si and Ge, and bare III–V faces. r²SCAN missed 31 measured shifts between two lines of one element in one sample by 0.12 eV on average, or 25% of their mean size (HSE06 by 0.12 eV and PBEsol by 0.14 eV), and by 0.6 at most, and had the right sign in 24 of the 25 of 0.2 eV or more. It missed 6 distances between lines of unlike elements by 0.17 eV on average, or 0.06% (HSE06 by 0.16 eV and PBEsol by 0.24 eV), and by 0.3 at most. In a change of those from one species or surface to another it missed by 0.23 eV, or 25% of the changes' mean size. That met our own marks. On the molecules by which we chose the PAW files, r²SCAN's shifts differed on average from those of all-electron PySCF, whose whole core relaxes, by 0.05 eV for C (1%; 10 molecules; 0.03 eV in the final-state part alone) and 0.18 eV for Si (7%; 6 molecules; 0.11 eV in the final-state part alone). In tests on a few insulators and semiconductors, a line moved by 0.03 eV on average and 0.16 at most with the holes twice as far apart, at the same coverage (21 holes, in PBEsol); by 0.03 eV on average and 0.10 at most with a thicker slab (9 holes, in PBEsol); by 0.01 eV on average and 0.08 at most with a finer k-mesh (15 holes, in PBEsol); by 0.03 eV on average and 0.13 at most with a cutoff of 600 eV and exact projectors (9 holes, in r²SCAN). No shift of a surface species from a free molecule was checked against measurements, and such a one also has the error of the face's vacuum level. The lines are for this coverage, and include the field of the species in the other cells. In three PBEsol tests outside metals, a quarter of the coverage moved a line by 0.14 to 0.37 eV, or 14 to 27% of the species' change to the vacuum level. A line also depends on its structure: bonds 0.02 Å shorter moved one molecule's Hf 4f by 0.22 eV.", "substrate": {"about": "Its own lines are of a hole on one atom near the clean slab's middle, which is only 4 Å under its outermost atoms, moved by their initial-state shifts to the mean of that element's atoms there.", "binding_energy_eV": {"Si 2p3/2": {"r²SCAN": 103.85, "HSE06": 103.91, "PBEsol": 103.99}}, "standard_deviation_of_those_atoms'_levels_in_r²SCAN_eV": {"Si": 0.17}, "electronic_permittivity_in_the_slab's_middle_in_r²SCAN": 11.2, "change_of_the_vacuum_level_from_the_clean_face's_in_r²SCAN_eV": -0.2}, "lines": [{"line": "C 1s", "atom": "C1", "which_is": "C in C2H2, bonded to H and C, and to Si of the surface", "atoms_like_it_with_itself": 2, "bond_lengths_ang": {"H": [1.09], "C": [1.34], "surface Si": [1.87]}, "height_over_the_clean_face's_outermost_heavy_atom_ang": 1.5, "doubt": "Its energy was slow to settle, probably as electrons drifted into a level that the hole pulls down. So every functional's value may include some or all of that transfer, and a measured line may be split, or lie higher. ", "binding_energy_eV": {"r²SCAN": 288.47, "HSE06": 288.54, "PBEsol": 288.54}, "shifts": [{"from": "free C2H2's C bonded to H and C", "eV": {"r²SCAN": -2.89, "HSE06": -2.86, "PBEsol": -2.93}, "initial-state_part_in_r²SCAN_eV": 0.4, "final-state_part_in_r²SCAN_eV": -3.29}], "in_r²SCAN": {"bader_charge_without_and_with_the_hole_e": [-1.46], "species'_gain_of_bader_electrons_with_the_hole": 0.52, "correction_for_the_hole's_images_already_included_eV": 2.53}}, {"line": "Si 2p3/2", "atom": "Si2", "which_is": "surface Si bonded to H and 2 Si, and to C of the species", "atoms_like_it_with_itself": 2, "bond_lengths_ang": {"H": [1.49], "Si": [2.35, 2.35], "species C": [1.87]}, "height_over_the_clean_face's_outermost_heavy_atom_ang": 0.1, "binding_energy_eV": {"r²SCAN": 104.32, "HSE06": 104.36, "PBEsol": 104.36}, "shifts": [{"from": "the substrate's own line", "eV": {"r²SCAN": 0.47, "HSE06": 0.45, "PBEsol": 0.37}, "initial-state_part_in_r²SCAN_eV": -0.05, "final-state_part_in_r²SCAN_eV": 0.52}], "in_r²SCAN": {"bader_charge_without_and_with_the_hole_e": [1.35, 0.09], "correction_for_the_hole's_images_already_included_eV": 2.37}}], "agreement_of_the_functionals": {"shifts_whose_sign_they_agree_on": 2, "shifts_whose_sign_they_disagree_on": 0, "their_mean_span": "0.08 eV, or 5% of the shifts' mean size"}, "clean_face's_top_atoms'_binding_energies_in_r²SCAN_eV": ["Si bonded to H and 3 Si, 0.0 Å deep: 104.12", "Si bonded to 4 Si, 1.2 Å deep: 103.87"], "structure": {"about": "In Å, with z along the outward normal. The atoms with lines are numbered, and the rest of the species and the slab's nearest atoms follow.", "cell_ang": [[10.872, 0.0, 0.0], [0.0, 10.872, 0.0], [0.0, 0.0, 22.0]], "atoms": ["C1 0.00 0.00 0.00", "Si2 0.88 -0.87 -1.41", "C -0.95 0.95 0.00", "H -1.30 1.29 0.98", "H 0.34 -0.35 0.98", "H 1.83 -1.82 -0.76", "Si -1.82 1.82 -1.41", "Si -0.53 -2.19 -2.76", "Si 2.20 0.53 -2.76", "H -2.77 2.78 -0.76", "Si -0.42 3.15 -2.76", "Si -3.14 0.42 -2.76"]}, "run_times": ["the ground state of a slab in VASP, in PBEsol and then r²SCAN, with its answer to a field (84 atoms): 262 s on 16 vCPUs (AMD EPYC).", "the ground state of a slab in VASP, in PBEsol and then r²SCAN and then HSE06 (84 atoms): 363 s on 16 vCPUs (AMD EPYC).", "a core hole of a slab in VASP, in PBEsol and then r²SCAN, 2 runs (84 atoms): 184 to 467 s each on 16 vCPUs (Intel Xeon).", "a core hole of a slab in VASP, in PBEsol and then r²SCAN and then HSE06, 2 runs (84 atoms): 312 to 446 s each on 16 vCPUs (AMD EPYC)."]}